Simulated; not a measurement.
{"series": "the reactions of one O vacancy (at O188, a vacancy of O) in a stack of La-doped HfO₂/SiO₂ on Si(001), by the reagent", "what_changes": "the reagent", "about": "These values are gathered from the members' own records, and the series may have further members that aren't given here. A pair of members is compared in the methods that have both. The methods disagree on it if two put it in opposite orders, each by more than any stated margin, and it's otherwise too close to tell if one is within that margin. Signs are counted likewise. A percentage is null where the mean size is within the margin. Agreement between methods doesn't show that they're right.", "quantities": [{"quantity": "the barrier from the start, in eV", "methods_and_checks": [{"for": ["H that leaves"], "about": "Plane-wave PAW DFT, with waves that fade out about a cutoff of 510 eV and end at 561, the one k-point (¼, ¼, ¼) and 0.01 eV of Gaussian smearing. A learned potential proposed each route, and r²SCAN and HSE06 each relaxed its ends and its elastic band, unless a member's note says otherwise. The other hybrids are single points on HSE06's path, and the other functionals on r²SCAN's. Each member has its own lowest route, so the partner atoms can differ, as well as what the series changes. A route has a start and an end. Each is this route's own local minimum, with the reactants or the products side by side, and their lowest form can lie well under it. Against 10 measured activation energies of H₂'s reaction with dangling bonds and of the H's loss, with zero-point terms, HSE06 was 0.35 eV off on average (16% of their size). That missed our marks, but beat predicting no change between like cases. The others' mean misses were: HISS 0.36 eV (17%), r²SCAN 0.39 eV (18%). At the Si and Ge of a channel, its barriers counted from H₂ in the gas were on average 0.33 eV too low (21%), and its energies to free an H atom 0.48 eV too high (18%). Some of the measured barriers count from H₂ dissolved in the oxide, which could move that first error by 0.1 eV (6%) either way. Those are all in Si, SiGe, SiC or SiO₂, and no other material's, passivant's or step's energy was checked."}, {"for": ["H₂"], "about": "Plane-wave PAW DFT, with waves that fade out about a cutoff of 510 eV and end at 561, the one k-point (¼, ¼, ¼) and 0.01 eV of Gaussian smearing. A learned potential proposed each route, and r²SCAN and HSE06 each relaxed its ends and its elastic band, unless a member's note says otherwise. The other hybrids are single points on HSE06's path, and the other functionals on r²SCAN's. Each member has its own lowest route, so the partner atoms can differ, as well as what the series changes. A route has a start and an end. Each is this route's own local minimum, with the reactants or the products side by side, and their lowest form can lie well under it. A site alone was relaxed once from the clean stack's structure, with no search for lower forms. Against 10 measured activation energies of H₂'s reaction with dangling bonds and of the H's loss, with zero-point terms, HSE06 was 0.35 eV off on average (16% of their size). That missed our marks, but beat predicting no change between like cases. The others' mean misses were: HISS 0.36 eV (17%), r²SCAN 0.39 eV (18%). At the Si and Ge of a channel, its barriers counted from H₂ in the gas were on average 0.33 eV too low (21%), and its energies to free an H atom 0.48 eV too high (18%). Some of the measured barriers count from H₂ dissolved in the oxide, which could move that first error by 0.1 eV (6%) either way. Those are all in Si, SiGe, SiC or SiO₂, and no other material's, passivant's or step's energy was checked."}], "members": [{"member": "H that leaves", "note": "The step is H in the O vacancy → the vacancy + H on a nearby anion, in a cell of charge +1.", "HSE06": 2.35, "HISS": 2.59, "r²SCAN": 2.37}, {"member": "H₂", "note": "The step is the O vacancy + H₂ → 2 H on its cations.", "HSE06": 0.16, "HISS": 0.2, "r²SCAN": 0.12, "r²SCAN+rVV10": 0.13, "RPBE": 0.18}], "agreement": {"margin": 0.05, "all methods": {"on_each_member's_sign": {"agree": 2, "disagree": 0}, "on_each_pair's_order": {"agree": 1, "disagree": 0}}, "HISS against HSE06": {"on_each_member's_sign": {"agree": 2, "disagree": 0}, "on_each_pair's_order": {"agree": 1, "disagree": 0}, "mean_difference": 0.14, "mean_absolute_difference_as_percent_of_the_mean_size": 11.2, "mean_absolute_difference_in_changes_between_members_as_percent_of_their_mean_size": 9.1}, "r²SCAN against HSE06": {"on_each_member's_sign": {"agree": 2, "disagree": 0}, "on_each_pair's_order": {"agree": 1, "disagree": 0}, "mean_difference": -0.01, "mean_absolute_difference_as_percent_of_the_mean_size": 2.4, "mean_absolute_difference_in_changes_between_members_as_percent_of_their_mean_size": 2.7}}}, {"quantity": "the reverse barrier, in eV", "methods_and_checks": [{"for": ["H that leaves"], "about": "Plane-wave PAW DFT, with waves that fade out about a cutoff of 510 eV and end at 561, the one k-point (¼, ¼, ¼) and 0.01 eV of Gaussian smearing. A learned potential proposed each route, and r²SCAN and HSE06 each relaxed its ends and its elastic band, unless a member's note says otherwise. The other hybrids are single points on HSE06's path, and the other functionals on r²SCAN's. Each member has its own lowest route, so the partner atoms can differ, as well as what the series changes. A route has a start and an end. Each is this route's own local minimum, with the reactants or the products side by side, and their lowest form can lie well under it. Against 10 measured activation energies of H₂'s reaction with dangling bonds and of the H's loss, with zero-point terms, HSE06 was 0.35 eV off on average (16% of their size). That missed our marks, but beat predicting no change between like cases. The others' mean misses were: HISS 0.36 eV (17%), r²SCAN 0.39 eV (18%). At the Si and Ge of a channel, its barriers counted from H₂ in the gas were on average 0.33 eV too low (21%), and its energies to free an H atom 0.48 eV too high (18%). Some of the measured barriers count from H₂ dissolved in the oxide, which could move that first error by 0.1 eV (6%) either way. Those are all in Si, SiGe, SiC or SiO₂, and no other material's, passivant's or step's energy was checked."}, {"for": ["H₂"], "about": "Plane-wave PAW DFT, with waves that fade out about a cutoff of 510 eV and end at 561, the one k-point (¼, ¼, ¼) and 0.01 eV of Gaussian smearing. A learned potential proposed each route, and r²SCAN and HSE06 each relaxed its ends and its elastic band, unless a member's note says otherwise. The other hybrids are single points on HSE06's path, and the other functionals on r²SCAN's. Each member has its own lowest route, so the partner atoms can differ, as well as what the series changes. A route has a start and an end. Each is this route's own local minimum, with the reactants or the products side by side, and their lowest form can lie well under it. A site alone was relaxed once from the clean stack's structure, with no search for lower forms. Against 10 measured activation energies of H₂'s reaction with dangling bonds and of the H's loss, with zero-point terms, HSE06 was 0.35 eV off on average (16% of their size). That missed our marks, but beat predicting no change between like cases. The others' mean misses were: HISS 0.36 eV (17%), r²SCAN 0.39 eV (18%). At the Si and Ge of a channel, its barriers counted from H₂ in the gas were on average 0.33 eV too low (21%), and its energies to free an H atom 0.48 eV too high (18%). Some of the measured barriers count from H₂ dissolved in the oxide, which could move that first error by 0.1 eV (6%) either way. Those are all in Si, SiGe, SiC or SiO₂, and no other material's, passivant's or step's energy was checked."}], "members": [{"member": "H that leaves", "note": "The step is H in the O vacancy → the vacancy + H on a nearby anion, in a cell of charge +1.", "HSE06": 0.33, "HISS": 0.43, "r²SCAN": 0.27}, {"member": "H₂", "note": "The step is the O vacancy + H₂ → 2 H on its cations.", "HSE06": 1.34, "HISS": 1.58, "r²SCAN": 1.26, "r²SCAN+rVV10": 1.23, "RPBE": 1.05}], "agreement": {"margin": 0.05, "all methods": {"on_each_member's_sign": {"agree": 2, "disagree": 0}, "on_each_pair's_order": {"agree": 1, "disagree": 0}}, "HISS against HSE06": {"on_each_member's_sign": {"agree": 2, "disagree": 0}, "on_each_pair's_order": {"agree": 1, "disagree": 0}, "mean_difference": 0.17, "mean_absolute_difference_as_percent_of_the_mean_size": 20.4, "mean_absolute_difference_in_changes_between_members_as_percent_of_their_mean_size": 13.9}, "r²SCAN against HSE06": {"on_each_member's_sign": {"agree": 2, "disagree": 0}, "on_each_pair's_order": {"agree": 1, "disagree": 0}, "mean_difference": -0.07, "mean_absolute_difference_as_percent_of_the_mean_size": 8.4, "mean_absolute_difference_in_changes_between_members_as_percent_of_their_mean_size": 2.0}}}, {"quantity": "the reaction energy, in eV", "methods_and_checks": [{"for": ["H that leaves"], "about": "Plane-wave PAW DFT, with waves that fade out about a cutoff of 510 eV and end at 561, the one k-point (¼, ¼, ¼) and 0.01 eV of Gaussian smearing. A learned potential proposed each route, and r²SCAN and HSE06 each relaxed its ends and its elastic band, unless a member's note says otherwise. The other hybrids are single points on HSE06's path, and the other functionals on r²SCAN's. Each member has its own lowest route, so the partner atoms can differ, as well as what the series changes. A route has a start and an end. Each is this route's own local minimum, with the reactants or the products side by side, and their lowest form can lie well under it. Against 10 measured activation energies of H₂'s reaction with dangling bonds and of the H's loss, with zero-point terms, HSE06 was 0.35 eV off on average (16% of their size). That missed our marks, but beat predicting no change between like cases. The others' mean misses were: HISS 0.36 eV (17%), r²SCAN 0.39 eV (18%). At the Si and Ge of a channel, its barriers counted from H₂ in the gas were on average 0.33 eV too low (21%), and its energies to free an H atom 0.48 eV too high (18%). Some of the measured barriers count from H₂ dissolved in the oxide, which could move that first error by 0.1 eV (6%) either way. Those are all in Si, SiGe, SiC or SiO₂, and no other material's, passivant's or step's energy was checked."}, {"for": ["H₂"], "about": "Plane-wave PAW DFT, with waves that fade out about a cutoff of 510 eV and end at 561, the one k-point (¼, ¼, ¼) and 0.01 eV of Gaussian smearing. A learned potential proposed each route, and r²SCAN and HSE06 each relaxed its ends and its elastic band, unless a member's note says otherwise. The other hybrids are single points on HSE06's path, and the other functionals on r²SCAN's. Each member has its own lowest route, so the partner atoms can differ, as well as what the series changes. A route has a start and an end. Each is this route's own local minimum, with the reactants or the products side by side, and their lowest form can lie well under it. A site alone was relaxed once from the clean stack's structure, with no search for lower forms. Against 10 measured activation energies of H₂'s reaction with dangling bonds and of the H's loss, with zero-point terms, HSE06 was 0.35 eV off on average (16% of their size). That missed our marks, but beat predicting no change between like cases. The others' mean misses were: HISS 0.36 eV (17%), r²SCAN 0.39 eV (18%). At the Si and Ge of a channel, its barriers counted from H₂ in the gas were on average 0.33 eV too low (21%), and its energies to free an H atom 0.48 eV too high (18%). Some of the measured barriers count from H₂ dissolved in the oxide, which could move that first error by 0.1 eV (6%) either way. Those are all in Si, SiGe, SiC or SiO₂, and no other material's, passivant's or step's energy was checked."}], "members": [{"member": "H that leaves", "note": "The step is H in the O vacancy → the vacancy + H on a nearby anion, in a cell of charge +1.", "HSE06": 2.02, "HISS": 2.16, "r²SCAN": 2.1}, {"member": "H₂", "note": "The step is the O vacancy + H₂ → 2 H on its cations.", "HSE06": -1.17, "HISS": -1.38, "r²SCAN": -1.14, "r²SCAN+rVV10": -1.1, "RPBE": -0.87}], "agreement": {"margin": 0.05, "all methods": {"on_each_member's_sign": {"agree": 2, "disagree": 0}, "on_each_pair's_order": {"agree": 1, "disagree": 0}}, "HISS against HSE06": {"on_each_member's_sign": {"agree": 2, "disagree": 0}, "on_each_pair's_order": {"agree": 1, "disagree": 0}, "mean_difference": -0.035, "mean_absolute_difference_as_percent_of_the_mean_size": 11.0, "mean_absolute_difference_in_changes_between_members_as_percent_of_their_mean_size": 11.0}, "r²SCAN against HSE06": {"on_each_member's_sign": {"agree": 2, "disagree": 0}, "on_each_pair's_order": {"agree": 1, "disagree": 0}, "mean_difference": 0.055, "mean_absolute_difference_as_percent_of_the_mean_size": 3.4, "mean_absolute_difference_in_changes_between_members_as_percent_of_their_mean_size": 1.6}}}]}